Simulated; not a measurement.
{"formula": "Al2Te3", "space_group": "Cc", "property": "Bader charges", "method": {"name": "r²SCAN+rVV10, with Bader's analysis of the density", "program": "our DFT code", "known_error": "In our tests on over 100 crystals, our DFT code's and VASP's mean charges of an element differed by 0.01 e in the median, and by about 0.3 e at most, in perchlorates, where our DFT code's match a calculation with all the electrons."}, "notes": ["Sites are numbered by element in the order of the structure's list, and are given only where an element's atoms differ by 0.05 e or more.", "A Bader charge is not an oxidation state: in a salt it's usually smaller, and in an alloy it also counts how the atoms share the space.", "Our own script averages the atoms' charges, and gives any maximum of the density on a bond between two like atoms of a non-metal or metalloid to those atoms.", "The values leave out spin–orbit coupling.", "The remaining notes are on the crystal's structure and ground state.", "The gap in r²SCAN+rVV10 is typically 20 to 30% too narrow, by our tests.", "With spin–orbit coupling a gap in r²SCAN+rVV10 is usually too narrow, so it needn't be nearer the real one than the gap without."], "caution": "The crystal's structure or ground state is in some doubt; see the notes after the results.", "structure": {"cell": {"a": 12.688, "b": 7.289, "c": 8.001, "beta": 120.5}, "sites": [["Al", "4a", 0, 0.0657, 0], ["Al", "4a", 0.1607, 0.4051, 0.4919], ["Te", "4a", 0.0237, 0.4184, 0.1069], ["Te", "4a", 0.2095, 0.0847, 0.6382], ["Te", "4a", 0.3627, 0.3961, 0.1146]], "relaxed_in": "r²SCAN+rVV10", "starting_structure": "a calculated one from the Materials Project"}, "values": {"mean_charges_e": {"Al": 1.98, "Te": -1.32}, "charges_of_unlike_sites_e": {"Te1": -1.34, "Te2": -1.27, "Te3": -1.35}, "mean_basin_volumes_Å3": {"Al": 8.6, "Te": 47.4}}, "ground_state": {"method": "r²SCAN+rVV10", "program": "our DFT code", "energy_above_hull_meV_per_atom": 5, "magnetic_order": "none"}, "notes_on_the_results": {"notes": ["The remaining notes are on the crystal's structure and ground state.", "The crystal lies 5 meV per atom above another structure of this formula, one from the Materials Project in space group P2_1/c."]}, "run_times": {"this_property": ["Our DFT code, r²SCAN+rVV10 single point with Bader charges (10 atoms, 120 k-points): 12 s on 16 vCPUs (AMD EPYC)."]}}